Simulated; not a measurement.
{"formula": "Nb4FeGa", "space_group": "P4/mcc", "property": "magnetocrystalline anisotropy and orbital moments", "method": {"name": "r²SCAN with spin–orbit coupling, in the projected form, by second variation, summed by tetrahedra", "program": "dft", "known_error": "On 20 ferromagnetic metals in our tests, given their measured structures and orders, it had the measured easy direction for 16 and the anisotropy constant within a factor of two for 10, but another order can reverse its sign. r²SCAN has no unique form for spins that can tilt. On 60 random magnets with small cells, in the DFT code but with smearing, older PAW data and coarser k-meshes, the spin–orbit part in its multicollinear form, which we trust less, differed from the projected form's by a median of 21%, and had the other sign for 6. In the projected form, second variation came within 10% of self-consistent runs for 56 of the 58 of those that had both."}, "notes": ["The anisotropy is for 0 K, and includes the dipolar energy. We haven't tested the orbital moments against measurements.", "The remaining notes are on the crystal's structure and ground state.", "r²SCAN puts the magnetic metals Cr, Fe and Co too low in energy beside many of their compounds, so one that has been made can seem unstable, most of all where that element is among its competing phases.", "r²SCAN can give a metal moments that are too large, or that the real one lacks, and can choose the wrong order."], "structure": {"cell": {"a": 6.285, "c": 5.046}, "sites": [["Nb", "8m", 0.148, 0.3339, 0], ["Fe", "2a", 0, 0, 0.25], ["Ga", "2c", 0.5, 0.5, 0.25]], "relaxed_in": "r²SCAN", "starting_structure": "a calculated one from the Alexandria database"}, "values": {"anisotropy_constant_MJ_per_m3": -0.17, "anisotropy_energy_meV_per_magnetic_atom": -0.11, "easy_plane_at_right_angles_to": "c", "direction_is_clear_of_the_k_point_error": false, "orbital_moments_μB": {"spins along c": {"Nb": -0.003, "Fe": 0.059}, "spins along a": {"Nb": 0.003, "Fe": 0.039}}}, "ground_state": {"method": "r²SCAN", "program": "dft", "energy_above_hull_meV_per_atom": 83, "magnetic_order": "antiferromagnetic"}, "notes_on_the_results": {"notes": ["In the calculated order, spins are parallel out to 5.05 Å, and opposed in all of the Fe–Fe pairs at 6.28 Å and in all at 6.77 Å. The real crystal's pattern can be another.", "Spin–orbit coupling is added to the collinear state by second variation. In r²SCAN the spin moments within atomic spheres are Fe ±1.97 μB.", "The spins come out lying in the plane at right angles to c. Along c they cost 0.106 meV per magnetic atom more, so K = −0.170 MJ/m³, to within about 0.107 from the k-points and how they are summed. K is too near its error, so which direction is easier isn't settled.", "In meV per magnetic atom, the energy along a less that along c is made of −0.280 from spin–orbit coupling in second variation with smearing, +0.134 from removing the smearing and +0.041 from the dipolar fields between the atoms (without a sample's shape). Half the change in each element's spin–orbit energy is Nb +0.022, Fe −0.275, Ga −0.037. That splits what two elements cause together equally between them, and would add up to the first part if second order were exact.", "Orbital moments are means over a site's atoms, projected on orthogonalised (Löwdin) atomic orbitals, in second variation, and positive where parallel to the atom's spin.", "The dipolar part is summed over the spin density of the run without spin–orbit coupling. It leaves out each atom's field on itself, taking an atom to be all the points that lie nearest to it. With touching spheres as the atoms, it would be +0.040 meV per magnetic atom, in place of +0.041.", "In its projected form, r²SCAN sees the spin density only along the direction that is being tested, so a tilt of the spins away from that direction has no exchange field.", "The finest k-mesh has 2,916 points. The directions' energies are summed on it by tetrahedra, which have no smearing but converge more slowly with the k-mesh. The density, the spin and orbital moments and the elements' shares have a Gaussian smearing of 0.1 eV. The PAW data and the cutoff, of 561 eV, are the defaults of the DFT code."]}, "run_times": {"this_property": ["r²SCAN single point (24 atoms, 108 k-points, spin-polarised): 50 s on 8 vCPUs (Intel Xeon).", "NumPy and SciPy, dipolar sum over the spin density: 16 s on 8 vCPUs (Intel Xeon).", "r²SCAN single point with force-theorem magnetic anisotropy, continued from the converged state, 2 runs (24 atoms, 108 k-points, spin-polarised): 13 min (864-point k-mesh for the non-self-consistent bands) and 27 min (2,916-point k-mesh for the non-self-consistent bands) on 8 vCPUs (Intel Xeon).", "Together these used 5.5 vCPU-hours."]}}